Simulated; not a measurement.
{"formula": "Lu3B5O12", "space_group": "Pmna", "property": "point defect", "of": {"defect": "Zr on Lu's site", "site": ["Lu", "4e", 0.1322, 0, 0]}, "method": {"name": "r²SCAN supercell at one k-point, searched from several starting structures in PBEsol, corrected for its size, and set against HSE06's band edges", "program": "VASP 6.6.1, with our DFT code for the band edges and the permittivity, our DFT code for the search for higher spins, and pydefect 0.10.1 for the correction"}, "notes": ["Charges from +1 to −1 were calculated, in a supercell of 160 atoms whose images lie 9.1 Å apart. There, at one mean-value k-point, away from Γ, VASP relaxed eleven defect structures with PBEsol, and then, with r²SCAN, the best at each charge that the defect held. A relaxation stops, often at its first step in the second functional, once it is predicted to gain under 4 meV more in the first or 8 meV in the second, and that gain is counted. One that runs out of steps may have up to 50 meV left. The size correction (after Kumagai and Oba) uses a static permittivity of 9.6 to 10.1 by axis. Of two sites it is on the one that is lowest at a charge of +1, by 0.26 eV in PBEsol. Its other charges were started only there, and on another site its levels may differ.", "Where Zr has a partly filled d or f shell, its levels are less sure, since r²SCAN misplaces such a shell.", "The remaining notes are on the crystal's structure and ground state.", "The measured crystal that matches it was made under high pressure, and may be only metastable at normal pressure.", "The gap in r²SCAN is typically 20 to 30% too narrow, by our tests."], "caution": "Some of these results are doubtful; see the notes after them.", "values": {"host_band_gap_eV": 7.17, "stable_charges": [1, 0, -1], "transition_levels": [{"charges": "+1/0", "above_valence_band_eV": 4.9, "below_conduction_band_eV": 2.27}, {"charges": "0/-1", "above_valence_band_eV": 6.95, "below_conduction_band_eV": 0.22}], "formation_energy_with_fermi_level_at_valence_band_top_eV": {"+1": -3.67, "0": 1.23, "-1": 8.18}, "formation_energy_with_fermi_level_in_mid_gap_eV": -0.08, "growth_for_these_energies": {"favours_the_defect": "most", "chemical_potentials_from_elements_at_0_K_eV": {"Zr": -2.82, "Lu": -3.88}, "in_equilibrium_with": ["solid LuB₃O₆ from the Materials Project", "solid ZrB₂ from the Materials Project", "solid ZrO₂ from the Materials Project"]}, "unpaired_electrons": {"+1": 0, "0": 1, "-1": null}, "capture_of_a_carrier": {"charge_before": 0, "captures": "hole", "zero_phonon_line_eV": 4.9, "relaxation_energy_eV": 0.91, "mean_phonon_energy_meV": 97, "huang_rhys_factor": 9.3, "classical_barrier_to_nonradiative_capture_eV": 4.41, "emission_peak_if_radiative_eV": 3.99, "emission_width_at_300_K_eV": 0.71}}, "structure": {"cell": {"a": 12.728, "b": 4.573, "c": 12.424}, "sites": [["Lu", "4e", 0.1322, 0, 0], ["Lu", "8i", 0.1354, 0.0028, 0.3064], ["B", "4f", 0.3384, 0.5, 0], ["B", "4h", 0, 0.4575, 0.3736], ["B", "4h", 0, 0.4628, 0.1492], ["B", "8i", 0.2019, 0.4677, 0.8491], ["O", "4g", 0.25, 0.66, 0.25], ["O", "4h", 0, 0.2394, 0.6398], ["O", "4h", 0, 0.242, 0.0697], ["O", "4h", 0, 0.3043, 0.2613], ["O", "8i", 0.0949, 0.3396, 0.855], ["O", "8i", 0.0959, 0.335, 0.4257], ["O", "8i", 0.2041, 0.2215, 0.1517], ["O", "8i", 0.2331, 0.3087, 0.5644]], "relaxed_in": "r²SCAN", "starting_structure": "a measured one from the Crystallography Open Database"}, "ground_state": {"method": "r²SCAN", "program": "our DFT code", "energy_above_hull_meV_per_atom": 0, "magnetic_order": "none"}, "notes_on_the_results": {"notes": ["Aligned by the mean electrostatic potential, HSE06's valence-band top lies 0.87 eV below r²SCAN's, and its conduction-band bottom 0.42 eV above r²SCAN's, whose gap is 5.88 eV with the supercell's settings. Unless it is said below, a deep level stays put while those edges move, so its depth changes by that edge's shift.", "At a charge of +1, it has 8 O at 2.08 to 2.37 Å, where Lu had 8 O at 2.19 to 2.43 Å. At a charge of 0, with one unpaired electron and 92% of the atoms' spin on one Zr, it has 8 O at 2.18 to 2.42 Å, where Lu had 8 O at 2.19 to 2.43 Å. At a charge of −1, with two unpaired electrons and 78% of the atoms' spin on one Zr, it has 8 O at 2.23 to 2.48 Å, where Lu had 8 O at 2.19 to 2.43 Å.", "Where a closed shell's last filled and first empty orbitals lay close in energy and were at least partly localised, our DFT code relaxed it in r²SCAN both without spin and as a triplet. For the charge of −1, where they lay 0.30 eV apart, the triplet was then relaxed in VASP too, and there it lies 0.12 eV lower than the closed shell, and so takes its place. So the spin at −1 is unsure in r²SCAN. No state with opposed spins and no net moment was sought.", "At a charge of 0 the defect can capture a hole from the valence-band top, which frees 4.90 eV. The atoms then move, by 1.3 amu^½ Å in mass-weighted distance, and give 0.91 eV to phonons, so the emission peaks at 3.99 eV. Of that relaxation, 0.31 eV is the correction for the cell's size, mostly for the ions' polarisation beyond it. The motion and its forces are only those within the cell. By the forces that set off that motion, the phonons' mean energy is 97 meV, and so the Huang–Rhys factor is 9.3. That makes the band 0.70 eV wide at half its height in the cold, and 0.71 eV at 300 K. The two states' parabolas cross 4.4 eV up, which is the classical barrier to capture without light. Any error in HSE06's gap passes into these energies. Stiff modes rule the phonons' mean energy, so the Huang–Rhys factor is a lower bound. This isn't the light of a transition within Zr's own d or f shells, which wasn't calculated. The hole is taken from its band's edge, though by this method it first traps itself in this crystal, by 0.96 eV, which would lower the zero-phonon line by as much. In our tests in GaN, this method's emission peaks were 0.15 to 0.9 eV too low.", "O₂ is taken as no richer than at 1000 K and 1 bar, and all else is at 0 K. With the Fermi level less than 3.67 eV above the valence-band top its energy is below zero, so it would form until it had pushed the Fermi level back.", "The level (0/−1) lies inside r²SCAN's own conduction band, and would leave the gap if it moved with that edge to HSE06's. By this method, the last electron at a charge of −1 is bound hardly more deeply, if at all, than one that traps itself in the perfect crystal, which gains 0.30 eV with its self-interaction avoided. So it may belong or pass to the host, and that charge may not be stable. Each charge's spin was chosen at a k-point that splits degenerate levels, and in PBEsol unless another came close there or a triplet was run as above, so a higher one may be the true one. Only the nearest neighbours are listed, so longer bonds may be left out. HSE06 often makes so wide a gap too narrow, by a few tenths of an eV or, in the widest, by over 2 eV, so levels may lie further from one edge or both than is given, and one just inside the true gap may be missed. The edges' error also passes into the formation energies of charged states, and of those with a shallow or localised carrier."], "on_the_method": {"known_error": "Twenty donors' levels were 0.15 eV from measured ones on average, but the seven deeper than 0.1 eV were 0.4 off and the worst 1.4; formation energies were 0.5 eV off for Schottky and Frenkel pairs, nearly all in halides, and a like calculation of neutral oxygen vacancies was 0.8 eV off."}}, "run_times": {"this_property": ["Our DFT code, r²SCAN single point (80 atoms, 12 k-points): 9 s on 16 vCPUs (AMD EPYC).", "Our DFT code, HSE06 single point with band energies (80 atoms, 8 k-points, bands at 2 k-points): 5.3 min on 32 vCPUs (Intel Xeon).", "Our DFT code, r²SCAN single point with band energies (80 atoms, 32 k-points, bands at 4 k-points): 22 s on 16 vCPUs (AMD EPYC).", "Our DFT code, r²SCAN DFPT Γ-point phonons, permittivity and Born charges with their ground state (80 atoms, 12 k-points, further k-points of its own for the field's response): 4.2 min on 16 vCPUs (AMD EPYC).", "pydefect, finite-size charge corrections, 15 runs: 2 to 4 s each on 4 vCPUs, summing to 39 s.", "Our DFT code, r²SCAN relaxation of a supercell's atoms, to compare its spins (160 atoms, 1 k-point, 2 steps): 3.2 min on 4 vCPUs (Intel Xeon).", "Our DFT code, r²SCAN relaxation of a supercell's atoms, to compare its spins (160 atoms, 1 k-point, spin-polarised, 5 steps): 4.5 min on 16 vCPUs (Intel Xeon).", "Its runs, timed or not, include those on the perfect crystal, and any on an element, but not those behind its hull of competing phases."]}}